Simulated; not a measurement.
{"fragment": "MoOI3", "formula": "MoOI3", "face": "Mo(321)", "about": "Part of a network of reactions for the thermal atomic layer deposition of Mo on itself. The slab was cut from the crystal at rev-vdW-DF2's lattice (a = 3.149 Å), and is 8.2 Å thick, with its lowest 45% of atoms held. It has narrow (110) terraces, between close-packed steps. In rev-vdW-DF2's tests of this slab with Cl, CO and an adatom, a finer k-mesh than the energies' moved an energy of adsorption by up to 0.02 eV (0.9%), a wider cell (where the site was the same) by 0.010 eV (0.5%), and more held layers by 0.007 eV (0.4%), where the percentages are of those energies' mean size.", "method": "Plane-wave PAW DFT. rev-vdW-DF2 made the structures and vibrations, from starts that learned potentials proposed, and r²SCAN+rVV10, optB88-vdW and RPBE are single points on those structures. optB88-vdW is close kin to rev-vdW-DF2, so their agreement shows little, and RPBE has no dispersion, so it binds large fragments too weakly. A star marks what is adsorbed. Each fragment is alone in its cell on a clean face, where a film that grows is crowded and rough. Energies are electronic, with no zero-point energy unless they say so. The slab is Mo66, with its lowest 30 atoms held, in a cell of 1.11 nm² by 25 Å, with a dipole correction. Its k-mesh is 2×2 shifted for structures and 3×3 for energies, which are extrapolated from a Gaussian smearing of 0.2 eV. Each energy had a search for lower electronic states. rev-vdW-DF2's also tested for a magnet, and the other methods have spin only where it found one. Free molecules and solids were relaxed in rev-vdW-DF2 too, in cells and meshes of their own, and each method has one cutoff for them and the slab. Atoms count as bonded within 1.22 times the sum of their covalent radii plus 0.1 Å, and hollows of different stacking aren't told apart. Wavenumbers are with the slab held still, so by the reduced mass the stretch of a bond to one of its atoms is too low, by up to about half where that atom is much the lighter.", "search": "The learned potential PET-MAD relaxed 112 starts, which were made by docking it at random sites. It then tried 96 changes to the lowest. Another learned potential relaxed 144 more starts. DFT relaxed 7 of the proposed structures.", "known_errors": ["Against 9 binding energies of H, O and small molecules on Ru, Rh and Ir, derived from measurements, the mean absolute error was 0.33 eV (29% of the mean size) in rev-vdW-DF2, 0.49 (43%) in r²SCAN+rVV10, 0.33 (29%) in optB88-vdW and 0.29 (25%) in RPBE. In rev-vdW-DF2, all of them were too strong. RPBE's error is mostly that of NH₃ and two alkanes, which it binds too weakly or not at all. In rev-vdW-DF2, 7 differences between them of over 0.2 eV (0.61 on average) were 25% off, and 100% had the right sign. So rev-vdW-DF2 missed our pass mark (0.2 eV and 25%, with differences under 50% off and 85% right in sign). Trends between faces are barely tested. No measured case had a halogen, a precursor or a large ligand, or was on Mo or a compound.", "In all 26 whole reactions that were checked against tabulated enthalpies (of metal halides, carbonyls and RuO₄), all four methods put the way from the gaseous precursor to the film too far uphill, by a mean 1.6 to 1.9 eV a molecule (47% to 57% of the mean size). Their spread doesn't show this error, and how it's shared among the steps is unknown.", "A random 75 early fragments were searched again, about three times as hard and from another seed. In rev-vdW-DF2 that found a state over 0.1 eV lower (3% of a mean formation energy) in 6 of them, by at most 0.8 eV. The larger ones among them had had about 50 to 65 starts on PET-MAD, where later ones have 112."], "first_starts_that_became_something_else_on_PET-MAD": {"MoOI2* + I*": 39, "MoOI* + 2 I*": 30, "MoI* + 2 I* + O*": 2, "MoO* + 3 I*": 1, "others": 1}, "adsorption_energy_eV": {"reaction": "MoOI3(g) → MoOI3*", "unpaired_electrons_in_the_gas": 1, "rev-vdW-DF2": -7.51, "r²SCAN+rVV10": -8.11, "optB88-vdW": -7.34, "RPBE": -5.24, "range": "2.87 eV, 41% of their mean size (0.77 eV without RPBE)", "signs": "agree"}, "formation_energy_eV": {"reaction": "Mo(solid) + 3 HI(g) + H2O(g) → MoOI3* + 2.5 H2(g)", "rev-vdW-DF2": -8.25, "r²SCAN+rVV10": -8.94, "optB88-vdW": -8.41, "RPBE": -6.2, "range": "2.74 eV, 34% of their mean size (0.69 eV without RPBE)", "signs": "agree"}, "desorption": {"about": "Whole, by detailed balance with an ideal gas, assuming that every collision sticks with no barrier, on 15 sites a nm². It may react sooner. The adsorbate's atoms vibrate harmonically on a rigid slab, with imaginary modes and those under 50 cm⁻¹ raised to that, which understates the entropy of what is loosely bound.", "°C": [200, 300, 400], "rev-vdW-DF2_zero_point_change_on_adsorbing_eV": 0.01, "free_energy_of_adsorption_at_10_Pa_eV": {"rev-vdW-DF2": [-5.95, -5.63, -5.32], "r²SCAN+rVV10": [-6.56, -6.24, -5.93], "optB88-vdW": [-5.78, -5.47, -5.16], "RPBE": [-3.68, -3.37, -3.06]}, "log10_rate_constant_per_s": {"rev-vdW-DF2": [-59.8, -46.0, -36.4], "r²SCAN+rVV10": [-66.3, -51.4, -40.9], "optB88-vdW": [-58.0, -44.6, -35.1], "RPBE": [-35.6, -26.1, -19.4], "range": [30.7, 25.3, 21.5], "range_without_RPBE": [8.3, 6.8, 5.8]}}, "in_rev-vdW-DF2": {"bonded": "Mo to 5 Mo; I to 2 Mo; I to 1 Mo; I to 3 Mo; O to 2 Mo", "bonds_to_the_slab_Å": {"Mo1–Mo(s)": [2.58, 2.63, 2.68, 3.27, 3.45], "I2–Mo(s)": [2.82, 2.89], "I3–Mo(s)": [2.81], "I4–Mo(s)": [2.92, 2.93, 2.98], "O5–Mo(s)": [1.97, 2.11]}, "own_bonds_Å": {"Mo1–I2": 3.01, "Mo1–I3": 2.88, "Mo1–I4": 2.92, "Mo1–O5": 2.06}, "bader_charge_e": -1.6, "bader_charges_e": {"Mo1": 0.67, "I2": -0.39, "I3": -0.4, "I4": -0.4, "O5": -1.07}, "work_function_eV": {"clean": 4.45, "with_it": 4.36}, "d_band_centre_of_the_bonded_atoms_when_clean_eV": -0.19, "largest_move_of_a_slab_atom_Å": 0.16, "wavenumbers_cm-1": "28 40 47 65 74 82 99 106 115 132 159 167 282 432 509", "poses_and_their_eV_above_it_on_the_structures_mesh": [["Mo to 6 Mo; I to 1 Mo; I to 2 Mo (×2); O to 3 Mo", -0.02], ["Mo to 5 Mo; I to 2 Mo; I to 1 Mo; I to 3 Mo; O to 2 Mo", 0.0]], "structure_Å": "Mo1 0.00 0.00 0.98; I2 -2.58 -0.10 2.53; I3 2.63 -0.22 2.14; I4 0.18 2.77 1.86; O5 -0.27 -2.01 1.34; Mo(s) -1.95 1.02 -1.44; Mo(s) 0.08 -0.82 -1.52; Mo(s) 3.03 -0.28 -0.64; Mo(s) 1.07 1.61 -0.73; Mo(s) -1.97 -1.62 0.16; Mo(s) -3.91 0.27 0.08; Mo(s) -0.95 3.51 -0.73; Mo(s) 2.05 4.02 -0.02; Mo(s) 0.16 -3.44 0.06"}, "doubts": ["Some of these results are doubtful; see the notes after them."], "notes_on_the_results": {"doubts": ["It has a pose 0.42 eV lower in rev-vdW-DF2 that counts as broken, though its Mo–I distance is only 3.63 Å, so its energy depends on where a bond is taken to end.", "In DFT 5 of its 7 starts didn't stay whole, and the lowest of those became MoOI2* + I*, so this minimum may be a high and short-lived one, whose energy is no guide to how strongly the face binds it."]}, "run_times": ["a search for a fragment's poses with the learned potential PET-MAD (71 atoms): 461 s on 16 vCPUs (AMD EPYC).", "relaxations with a learned potential, and not DFT (71 atoms): 27 s on one shared H100.", "rev-vdW-DF2 relaxation of a slab, 8 runs (66 to 71 atoms): 29 to 235 s each on 16 vCPUs (AMD EPYC, Intel Xeon).", "rev-vdW-DF2 single point on a slab, with a search for lower electronic states, 4 runs (66 to 71 atoms): 16 to 568 s each on 16 vCPUs (AMD EPYC, Intel Xeon).", "r²SCAN+rVV10 single point on a slab, with a search for lower electronic states, 2 runs (66 to 71 atoms): 117 to 273 s each on 16 vCPUs (AMD EPYC, Intel Xeon).", "optB88-vdW single point on a slab, with a search for lower electronic states, 2 runs (66 to 71 atoms): 36 to 65 s each on 16 vCPUs (AMD EPYC, Intel Xeon).", "RPBE single point on a slab, with a search for lower electronic states, 2 runs (66 to 71 atoms): 34 to 103 s each on 16 vCPUs (AMD EPYC, Intel Xeon).", "rev-vdW-DF2 force constants of an adsorbate by finite differences in the DFT code (71 atoms): 385 s on 16 vCPUs (AMD EPYC)."]}